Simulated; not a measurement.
{"fragment": "Ni(CH3CH(CH3)NCHCNCH(CH3)CH3)", "formula": "NiC8H15N2", "face": "NiSi₂(111)", "about": "Part of a network of reactions for the thermal atomic layer deposition of NiSi2 on itself. The slab was cut from the crystal at rev-vdW-DF2's lattice (a = 5.437 Å), and is 10.9 Å thick, with its lowest 50% of atoms held and Si outermost. In rev-vdW-DF2 it had the lowest surface energy of 18 endings of 9 low-index faces that aren't polar, each in its smallest cell, at chemical potentials midway between those of the film's equilibria with its two neighbouring solids. In rev-vdW-DF2's tests of this slab with Cl, CO and an adatom, a finer k-mesh than the energies' moved an energy of adsorption by up to 0.02 eV (2.5%), a wider cell (where the site was the same) by 0.009 eV (1.1%), and more held layers by 0.01 eV (1.2%), where the percentages are of those energies' mean size.", "method": "Plane-wave PAW DFT. rev-vdW-DF2 made the structures and vibrations, from starts that learned potentials proposed, and r²SCAN+rVV10, optB88-vdW and RPBE are single points on those structures. optB88-vdW is close kin to rev-vdW-DF2, so their agreement shows little, and RPBE has no dispersion, so it binds large fragments too weakly. A star marks what is adsorbed. Each fragment is alone in its cell on a clean face, where a film that grows is crowded and rough. Energies are electronic, with no zero-point energy unless they say so. The slab is Ni48Si96, with its lowest 72 atoms held, in a cell of 1.54 nm² by 30 Å, with a dipole correction. Its k-mesh is 2×2 shifted for structures and 2×2 shifted for energies, which are extrapolated from a Gaussian smearing of 0.2 eV. Each energy had a search for lower electronic states. rev-vdW-DF2's also tested for a magnet, and the other methods have spin only where it found one. Free molecules and solids were relaxed in rev-vdW-DF2 too, in cells and meshes of their own, and each method has one cutoff for them and the slab. Atoms count as bonded within 1.22 times the sum of their covalent radii plus 0.1 Å, and hollows of different stacking aren't told apart. Wavenumbers are with the slab held still, so by the reduced mass the stretch of a bond to one of its atoms is too low, by up to about half where that atom is much the lighter.", "search": "The learned potential PET-MAD relaxed 112 starts, which were made by docking it at random sites. It then tried 96 changes to the lowest. Another learned potential relaxed 144 more starts. DFT relaxed 4 of the proposed structures.", "known_errors": ["Against 9 binding energies of H, O and small molecules on Ru, Rh and Ir, derived from measurements, the mean absolute error was 0.33 eV (29% of the mean size) in rev-vdW-DF2, 0.49 (43%) in r²SCAN+rVV10, 0.33 (29%) in optB88-vdW and 0.29 (25%) in RPBE. In rev-vdW-DF2, all of them were too strong. RPBE's error is mostly that of NH₃ and two alkanes, which it binds too weakly or not at all. In rev-vdW-DF2, 7 differences between them of over 0.2 eV (0.61 on average) were 25% off, and 100% had the right sign. So rev-vdW-DF2 missed our pass mark (0.2 eV and 25%, with differences under 50% off and 85% right in sign). Trends between faces are barely tested. No measured case had a halogen, a precursor or a large ligand, or was on Mo or a compound.", "In all 26 whole reactions that were checked against tabulated enthalpies (of metal halides, carbonyls and RuO₄), all four methods put the way from the gaseous precursor to the film too far uphill, by a mean 1.6 to 1.9 eV a molecule (47% to 57% of the mean size). Their spread doesn't show this error, and how it's shared among the steps is unknown.", "A random 75 early fragments were searched again, about three times as hard and from another seed. In rev-vdW-DF2 that found a state over 0.1 eV lower (3% of a mean formation energy) in 6 of them, by at most 0.8 eV. The larger ones among them had had about 50 to 65 starts on PET-MAD, where later ones have 112."], "first_starts_that_became_something_else_on_PET-MAD": {"Ni* + CH3CH(CH3)NCHCNCH(CH3)CH3*": 7, "NiH(CH3CH(CH3)NCCNCH(CH3)CH3)*": 1}, "formation_energy_eV": {"reaction": "Ni(solid) + 8 CH4(g) + 2 NH3(g) → Ni(CH3CH(CH3)NCHCNCH(CH3)CH3)* + 11.5 H2(g)", "rev-vdW-DF2": 6.36, "r²SCAN+rVV10": 7.36, "optB88-vdW": 6.17, "RPBE": 9.16, "range": "2.99 eV, 41% of their mean size (1.19 eV without RPBE)", "signs": "agree"}, "in_rev-vdW-DF2": {"bonded": "Ni to 3 Ni and 4 Si; N to 1 Si; C to 1 Si", "bonds_to_the_slab_Å": {"Ni1–Si(s)": [2.28, 2.33, 2.36, 2.37], "Ni1–Ni(s)": [2.61, 2.64, 2.7], "N12–Si(s)": [1.88], "C13–Si(s)": [1.91]}, "own_bonds_Å": {"C2–C6": 1.53, "C6–C8": 1.53, "C6–N12": 1.49, "N12–C13": 1.36, "C13–C14": 1.43, "Ni1–N16": 1.96, "C14–N16": 1.33, "N16–C17": 1.48, "C17–C19": 1.53, "C17–C23": 1.53}, "bader_charge_e": -1.24, "bader_charges_e": {"Ni1": -0.01, "C2": 0.02, "C6": 0.33, "C8": 0.03, "N12": -1.34, "C13": -0.14, "C14": 0.52, "N16": -1.05, "C17": 0.35, "C19": 0.02, "C23": 0.02}, "work_function_eV": {"clean": 4.74, "with_it": 3.85}, "d_band_centre_of_the_bonded_atoms_when_clean_eV": -2.66, "largest_move_of_a_slab_atom_Å": 0.36, "poses_and_their_eV_above_it_on_the_structures_mesh": [["Ni to 3 Ni and 4 Si; N to 1 Si; C to 1 Si", 0.0], ["Ni to 3 Ni and 4 Si; N to 1 Si; C to 1 Si", 0.02], ["Ni to 3 Ni and 4 Si; N to 1 Si (×2); C to 1 Ni and 1 Si", 0.14]], "structure_Å": "Ni1 0.00 0.00 0.69; C2 -1.00 4.94 3.43; H3 -1.73 5.04 2.61; H4 -1.22 5.72 4.18; H5 -1.15 3.97 3.90; C6 0.42 5.14 2.91; H7 0.47 6.18 2.53; C8 1.50 5.01 3.98; H9 1.31 5.73 4.79; H10 2.49 5.20 3.56; H11 1.51 4.00 4.43; N12 0.76 4.32 1.71; C13 0.69 2.96 1.67; C14 0.30 2.07 2.71; H15 0.25 2.41 3.75; N16 0.07 0.78 2.48; C17 -0.07 -0.07 3.68; H18 -0.19 0.60 4.55; C19 1.21 -0.89 3.88; H20 1.35 -1.60 3.05; H21 1.14 -1.47 4.81; H22 2.09 -0.24 3.94; C23 -1.30 -0.97 3.59; H24 -2.21 -0.37 3.42; H25 -1.42 -1.53 4.52; H26 -1.20 -1.68 2.76; Si(s) -0.03 -0.12 -1.59; Ni(s) -1.14 1.84 -0.82; Ni(s) -1.13 -2.02 -0.70; Ni(s) 2.19 -0.07 -0.72; Si(s) -2.24 -0.07 0.05; Si(s) 1.08 2.00 0.06; Si(s) 1.11 -2.01 0.10; Si(s) 1.08 5.34 0.17"}, "run_times": ["a search for a fragment's poses with the learned potential PET-MAD (170 atoms): 2,443 s on 16 vCPUs (Intel Xeon).", "relaxations with a learned potential, and not DFT (170 atoms): 37 s on one shared H100.", "rev-vdW-DF2 relaxation of a slab, 5 runs (144 to 170 atoms): 56 to 924 s each on 16 vCPUs (AMD EPYC, Intel Xeon).", "rev-vdW-DF2 single point on a slab, with a search for lower electronic states, 3 runs (144 to 170 atoms): 43 to 1,577 s each on 16 vCPUs (AMD EPYC, Intel Xeon).", "r²SCAN+rVV10 single point on a slab, with a search for lower electronic states, 2 runs (144 to 170 atoms): 229 to 293 s each on 16 vCPUs (AMD EPYC).", "optB88-vdW single point on a slab, with a search for lower electronic states, 2 runs (144 to 170 atoms): 49 to 65 s each on 16 vCPUs (AMD EPYC).", "RPBE single point on a slab, with a search for lower electronic states, 2 runs (144 to 170 atoms): 35 to 43 s each on 16 vCPUs (AMD EPYC).", "rev-vdW-DF2 force constants of an adsorbate by finite differences in the DFT code, 5 runs (170 atoms): 973 to 2,432 s each on 16 vCPUs (AMD EPYC, Intel Xeon)."]}